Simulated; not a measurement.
{"film": "amorphous SiO₂ of low density", "gas": "HF", "method": "Plane-wave PAW DFT in VASP 6.6.1, at Γ, in fixed periodic cells with one neutral molecule or atom of the gas. The learned potential PET-MAD-S 1.6, with D3, proposed the sites and paths, and chose the optimiser's steps. Any structure here was then relaxed on r²SCAN+rVV10's own forces, with a cutoff of 400 eV and VASP's standard PAW datasets for most non-metals. Those settings also gave the vibrations, and leave multiple bonds such as N₂'s about 1% too long. Energies are single points at those structures, with more accurate datasets and a cutoff of 600 eV, in r²SCAN+rVV10, rev-vdW-DF2, PBE0-D3(BJ) and r²SCAN. The last lacks long-range dispersion, and any of them may prefer another site or path than the first's. Spin is assumed to be absent. Energies have no zero-point or thermal term, unless they say so.", "cells": "The film is modelled by 5 periodic cells, with no surface, which were chosen from 12 for a low energy and a wide gap. Each was built from chosen groups, with no dangling bond, by Wooten, Winer and Weaire's bond switching on our own rough springs, at a chosen 1.8 g/cm³, so its chemistry is assumed, and a deposited film has more defects. The learned potential PET-MAD-S 1.6 then relaxed each, with or without a brief anneal, and kept whichever of 60 or more local disturbances lowered it, and r²SCAN+rVV10 relaxed it to zero stress. This case tried 5 of them, with their atoms relaxed again in VASP.", "check_against_measurements": "This case has no verdict of its own. r²SCAN+rVV10's medians, with zero-point energy, were compared with measurements by marks that were set beforehand. Plain, melt-quenched amorphous SiO₂ passes, against silica glass. For He, Ne, H₂, O₂, Ar and N₂ the barriers to diffusion are off by 0.11 eV (14%) on average, and the permeabilities, at 200 to 1,000 °C, by a factor of 5. With Kr too, the permeabilities' activation energies are off by 0.16 eV (19%). Ar's barriers are too high, and O₂'s and N₂'s too low. SiO₂ of ordinary density that was built by bond switching is too open: its permeabilities are about 30 times too high, and their activation energies just miss their mark of 25%. A looser set of four barriers to diffusion, whose real films may differ from these cells, is off by 44%, and misses its mark of 35%. He's in amorphous ZrSiO₄ is within 1%, and water's is too low by under 10% in SiO₂ and by about a quarter in porous SiCOH, but H₂'s in hydrogenated carbon is six times too high. Against membranes that probably have pores or defects, with no mark, the activation energies of He and H₂ in SiC:H are six to eight times too high, and in the most methylated SiCOH, He's is about 20% too high and CO₂'s a third of the measured one. So a deposited film may pass a gas far more easily than these cells do.", "known_errors": "These are of the barrier to permeation in r²SCAN+rVV10, with percentages of the values' mean size. A case's cells scatter by 0.42 eV (37%) on average, as a standard deviation, so a median of five is itself rough. In cells of 22 films, nearly all of light elements, eight k-points or single points in a second code (our DFT code) each moved it by under 0.01 eV (under 1%) on average. Relaxing at the final settings moved it by 0.02 eV (1%), mostly through one cell that fell by a fifth. In the learned potential, eight copies of the cell with one molecule lowered it by 0.04 eV (3%) on average, and by up to 0.12 eV, in the 20 that converged. A harder search from another seed gave the same value, to 0.03 eV, in 24 of 28 cells, a lower one in two, a higher one in one, and no path in one. ", "film_alone": {"atoms_in_a_cell": {"Si": 36, "O": 72}, "density_g_per_cm3": 1.95, "median_gap_at_Γ_eV": {"r²SCAN+rVV10": 6.31, "rev-vdW-DF2": 5.48, "PBE0-D3(BJ)": 8.24, "r²SCAN": 6.42}}, "definitions": "A cell's path is the lowest that was found on which the gas can go on without end, in any one direction, through the periodic film. A window is a narrow place between two voids, and a top is a maximum of the energy along a path. The barrier to permeation is the highest top's energy minus the free gas's, and is negative where the whole path lies below that. The barrier to diffusion is that top's energy minus the cell's lowest site's, for a gas that has come to equilibrium among the sites. The gas has to stay whole, with no new covalent bond, though it may bind to a metal's ion, and H₂O, NH₃, HF and H₂ to any cation. Nothing here includes pinholes, cracks, grain boundaries, pores wider than a cell or transport after a reaction, any of which can carry far more in a real film. The potential searched the windows, dropping any hop in which the gas reacts, and it alone shows that a path joins up. DFT converged those of its tops that could be the highest, and their rivals, and then relaxed to both sides of the highest. A ring is a loop of the film's bonds at that top. The gas is followed in straight lines from the top to the minima on both sides, and may cross the smallest ring well before or after the top, which counts only if that ring is still whole. A larger ring is also named if one was found around the gas at the top. A top's lowest vibration is taken for the one along the path, and is left out. The gas's vibrations are harmonic, with the film held. One whose force constant is negative or under 0.05 eV/Å² is listed as soft, and is raised to that wherever it's used. The film's strain energy is that of its atoms as they stand, with the gas taken away, minus the relaxed film's. Two of the film's atoms count as bonded up to 0.33 Å beyond their covalent radii's sum, but not a metal to a metal, Si or Ge, nor two cations that only share an edge. A bond is listed as broken or made only if their distance also changes by more than 0.5 Å.", "cells_with_a_value": 5, "doubts": ["Some of these results are doubtful; see the notes after them."], "median_barrier_to_permeation_eV": {"r²SCAN+rVV10": -0.23, "rev-vdW-DF2": -0.17, "PBE0-D3(BJ)": -0.17, "r²SCAN": -0.13}, "methods_with_dispersion_agree_on_that": {"on_the_sign": true, "spread_eV": 0.06, "as_a_percent_of_r²SCAN+rVV10's": 26}, "median_barrier_to_diffusion_eV": {"r²SCAN+rVV10": 0.31, "rev-vdW-DF2": 0.27, "PBE0-D3(BJ)": 0.24, "r²SCAN": 0.25}, "r²SCAN+rVV10's_medians_with_the_gas's_zero-point_energy_eV": {"permeation": -0.19, "diffusion": 0.26}, "rough_permeability": {"about": "By transition-state theory at each cell's highest top alone: (kT/h) × (q_top/q_gas) × exp(−E/kT) × L²/(3V) ÷ RT. E is the barrier to permeation with no zero-point energy, L the path's repeat and V the cell's volume. q_top is the partition function of the gas's vibrations there, less the lowest, and q_gas the free ideal gas's in a unit volume, both from the bottoms of their wells. Every method takes r²SCAN+rVV10's vibrations. For a dilute gas, the flux through a film is this times the difference in pressure, divided by the thickness. It leaves out other paths and tops, tunnelling, the film's own motion and any change in the film on heating. It's therefore uncertain by a power of ten at best, and by many where the barrier is high, the film is cold or the cells differ. At 25 °C the median cell's lowest site would be half full at about 1e4 Pa, above which the gas isn't dilute and this may not hold.", "median_log10_of_mol_per_m_s_Pa": {"25 °C": {"r²SCAN+rVV10": -10.9, "rev-vdW-DF2": -12.1, "PBE0-D3(BJ)": -11.8, "r²SCAN": -12.5}, "200 °C": {"r²SCAN+rVV10": -12.0, "rev-vdW-DF2": -12.9, "PBE0-D3(BJ)": -12.7, "r²SCAN": -13.1}, "400 °C": {"r²SCAN+rVV10": -12.5, "rev-vdW-DF2": -13.2, "PBE0-D3(BJ)": -13.1, "r²SCAN": -13.4}, "900 °C": {"r²SCAN+rVV10": -12.9, "rev-vdW-DF2": -13.4, "PBE0-D3(BJ)": -13.3, "r²SCAN": -13.4}}, "r²SCAN+rVV10's_in_each_cell": {"25 °C": [-11.0, -9.9, -9.9, -12.8, -10.9], "200 °C": [-12.2, -11.0, -11.1, -13.5, -12.0], "400 °C": [-12.7, -11.5, -11.7, -13.8, -12.5], "900 °C": [-13.1, -11.9, -12.1, -13.9, -12.9]}}, "by_cell": {"cell 1": {"search": "The potential tried 72 windows and relaxed 113 hops among 85 sites, in 49,121 force calls. The path repeats after 12.0 Å. DFT was run at 7 of its 8 tops, and at 9 of rival paths.", "highest_top": {"energy_above_the_free_gas_eV": {"r²SCAN+rVV10": -0.24, "rev-vdW-DF2": -0.18, "PBE0-D3(BJ)": -0.2, "r²SCAN": -0.15}, "r²SCAN+rVV10": {"it_is": "a converged saddle", "zero-point_energy_above_the_free_gas's_eV": 0.05, "gas's_wavenumbers_per_cm": [90, 110, 350, 540, 3880], "gas's_bonds_Å": [0.938], "nearest_contacts_Å": "H···O 1.93, H···O 2.40, H···Si 2.80, H···O 3.02, H···Si 3.21, H···Si 3.22", "gas's_Bader_charge": -0.02, "from_its_centre_to_the_untouched_film's_nearest_atom_Å": 2.77, "film's_largest_move_Å": "O 0.04", "film's_strain_energy_eV": 0.02, "film's_bonds_changed": "none", "gas's_atoms_from_its_centre_Å": "F 0.02 -0.02 -0.04; H -0.46 0.33 0.68", "film's_atoms_within_4_Å_of_that_centre": "O -0.75 1.69 2.03; O -1.75 -1.16 2.05; O 1.02 2.95 0.46; O -2.38 -2.26 -0.22; Si 0.62 2.57 1.98; Si -2.99 -1.63 1.13; O 0.52 -1.20 3.42; O 1.93 1.83 2.64; Si -1.08 -1.05 3.51"}}, "barrier_to_diffusion_eV": {"r²SCAN+rVV10": 0.33, "rev-vdW-DF2": 0.27, "PBE0-D3(BJ)": 0.21, "r²SCAN": 0.26}, "the_step_across_that_top_in_r²SCAN+rVV10": {"gas's_move_Å": 2.5, "film's_largest_move_Å": 0.3, "smallest_ring_found_that_the_gas_passes_through": "Si₁₁O₁₁", "top_above_the_minima_on_its_two_sides,_at_the_relaxations'_settings_eV": [0.11, 0.09]}}, "cell 2": {"search": "The potential tried 74 windows and relaxed 150 hops among 90 sites, in 68,152 force calls. The path repeats after 12.5 Å. DFT was run at 5 of its 8 tops, and at 11 of rival paths.", "highest_top": {"energy_above_the_free_gas_eV": {"r²SCAN+rVV10": -0.23, "rev-vdW-DF2": -0.19, "PBE0-D3(BJ)": -0.17, "r²SCAN": -0.13}, "r²SCAN+rVV10": {"it_is": "a converged saddle", "zero-point_energy_above_the_free_gas's_eV": 0.02, "gas's_wavenumbers_per_cm": [50, 70, 100, 230, 4050], "gas's_bonds_Å": [0.932], "nearest_contacts_Å": "H···O 2.60, H···O 2.82, F···O 3.07, H···Si 3.10, H···O 3.24, F···O 3.25", "gas's_Bader_charge": -0.01, "from_its_centre_to_the_untouched_film's_nearest_atom_Å": 2.92, "film's_largest_move_Å": "O 0.06", "film's_strain_energy_eV": 0.01, "film's_bonds_changed": "none", "gas's_atoms_from_its_centre_Å": "F 0.00 -0.04 -0.02; H 0.09 0.83 0.31", "film's_atoms_within_4_Å_of_that_centre": "O 1.98 1.75 -1.21; O 2.82 0.53 0.94; O 1.03 -2.73 -1.11; Si 3.02 0.63 -0.67; O 2.90 -0.85 -1.24; O 0.20 1.22 -3.31; Si 2.10 -1.99 -2.06; O 1.32 -1.23 -3.25; O -0.32 2.32 3.16"}}, "barrier_to_diffusion_eV": {"r²SCAN+rVV10": 0.31, "rev-vdW-DF2": 0.25, "PBE0-D3(BJ)": 0.24, "r²SCAN": 0.25}, "the_step_across_that_top_in_r²SCAN+rVV10": {"gas's_move_Å": 2.2, "film's_largest_move_Å": 0.1, "smallest_ring_found_that_the_gas_passes_through": "Si₁₂O₁₂", "larger_ring_found_around_the_gas_at_the_top": "Si₁₃O₁₃", "top_above_the_minima_on_its_two_sides,_at_the_relaxations'_settings_eV": [0.08, 0.16]}}, "cell 3": {"search": "The potential tried 75 windows and relaxed 143 hops among 80 sites, in 53,397 force calls. The path repeats after 12.1 Å. DFT was run at 7 of its 12 tops, and at 9 of rival paths.", "highest_top": {"energy_above_the_free_gas_eV": {"r²SCAN+rVV10": -0.24, "rev-vdW-DF2": -0.17, "PBE0-D3(BJ)": -0.18, "r²SCAN": -0.14}, "r²SCAN+rVV10": {"it_is": "a converged saddle", "zero-point_energy_above_the_free_gas's_eV": 0.03, "gas's_wavenumbers_per_cm": [50, 70, 100, 430, 3980], "gas's_bonds_Å": [0.935], "nearest_contacts_Å": "H···O 2.25, H···O 2.42, H···Si 2.92, H···O 2.94, H···Si 3.01, H···O 3.05", "gas's_Bader_charge": -0.02, "from_its_centre_to_the_untouched_film's_nearest_atom_Å": 2.9, "film's_largest_move_Å": "O 0.06", "film's_strain_energy_eV": 0.02, "film's_bonds_changed": "none", "gas's_atoms_from_its_centre_Å": "F -0.03 -0.03 0.02; H 0.51 0.58 -0.44", "film's_atoms_within_4_Å_of_that_centre": "O 1.72 0.11 -2.27; O 1.31 2.76 0.22; O 3.14 -0.67 -0.07; Si 2.64 -1.06 -1.57; O 1.75 -2.40 -1.44; O -1.23 3.10 0.15; Si 0.14 3.56 -0.58; O -0.80 -3.11 -1.89; O 0.14 3.09 -2.12; O 3.25 1.42 1.51; O -0.28 1.15 -3.80"}}, "barrier_to_diffusion_eV": {"r²SCAN+rVV10": 0.24, "rev-vdW-DF2": 0.23, "PBE0-D3(BJ)": 0.21, "r²SCAN": 0.23}, "the_step_across_that_top_in_r²SCAN+rVV10": {"gas's_move_Å": 1.1, "film's_largest_move_Å": 0.2, "top_above_the_minima_on_its_two_sides,_at_the_relaxations'_settings_eV": [0.09, 0.09]}}, "cell 4": {"search": "The potential tried 71 windows and relaxed 88 hops among 85 sites, in 44,250 force calls. The path repeats after 17.8 Å. DFT was run at 9 of its 13 tops, and at 6 of rival paths.", "highest_top": {"energy_above_the_free_gas_eV": {"r²SCAN+rVV10": -0.16, "rev-vdW-DF2": -0.09, "PBE0-D3(BJ)": -0.04, "r²SCAN": -0.03}, "r²SCAN+rVV10": {"it_is": "a converged saddle", "zero-point_energy_above_the_free_gas's_eV": 0.08, "gas's_wavenumbers_per_cm": [130, 230, 590, 740, 3630], "gas's_bonds_Å": [0.948], "nearest_contacts_Å": "H···O 1.67, H···Si 2.57, F···O 2.62, H···O 2.72, H···Si 2.80, F···Si 2.84", "gas's_Bader_charge": -0.03, "from_its_centre_to_the_untouched_film's_nearest_atom_Å": 2.4, "film's_largest_move_Å": "O 0.50", "film's_strain_energy_eV": 0.17, "film's_bonds_changed": "none", "gas's_atoms_from_its_centre_Å": "F -0.02 0.04 0.02; H 0.43 -0.67 -0.42", "film's_atoms_within_4_Å_of_that_centre": "O 0.82 -2.27 -0.72; O 0.81 2.26 1.12; O 1.86 1.44 -1.38; Si 2.07 1.94 0.15; O -0.82 -2.39 1.59; Si -0.33 -3.04 0.20; O 3.10 0.98 0.97; O 1.69 -1.16 -2.94; O -1.57 -3.20 -0.78; Si 1.37 -2.58 -2.23; O 1.15 1.06 3.40; O -3.28 -1.27 -1.35; Si 1.04 2.53 2.70; O -0.57 -1.03 3.76"}}, "barrier_to_diffusion_eV": {"r²SCAN+rVV10": 0.32, "rev-vdW-DF2": 0.33, "PBE0-D3(BJ)": 0.37, "r²SCAN": 0.33}, "the_step_across_that_top_in_r²SCAN+rVV10": {"gas's_move_Å": 4.2, "film's_largest_move_Å": 0.1, "smallest_ring_found_that_the_gas_passes_through": "Si₈O₈", "larger_ring_found_around_the_gas_at_the_top": "Si₁₁O₁₁", "top_above_the_minima_on_its_two_sides,_at_the_relaxations'_settings_eV": [0.19, 0.24]}}, "cell 5": {"search": "The potential tried 71 windows and relaxed 144 hops among 95 sites, in 57,759 force calls. The path repeats after 12.2 Å. DFT was run at 14 of its 18 tops, and at 2 of rival paths.", "highest_top": {"energy_above_the_free_gas_eV": {"r²SCAN+rVV10": -0.23, "rev-vdW-DF2": -0.1, "PBE0-D3(BJ)": -0.11, "r²SCAN": -0.1}, "r²SCAN+rVV10": {"it_is": "a converged saddle", "zero-point_energy_above_the_free_gas's_eV": 0.04, "gas's_wavenumbers_per_cm": [70, 140, 220, 420, 3930], "gas's_bonds_Å": [0.937], "nearest_contacts_Å": "H···O 2.08, H···O 2.18, F···O 2.62, H···Si 2.63, F···O 2.78, F···O 2.80", "gas's_Bader_charge": -0.03, "from_its_centre_to_the_untouched_film's_nearest_atom_Å": 2.56, "film's_largest_move_Å": "O 0.14", "film's_strain_energy_eV": 0.1, "film's_bonds_changed": "none", "gas's_atoms_from_its_centre_Å": "F 0.04 -0.01 0.03; H -0.73 0.15 -0.48", "film's_atoms_within_4_Å_of_that_centre": "O 1.71 0.12 2.04; O -0.88 1.59 -1.99; O -0.47 -2.64 -0.79; O 1.68 -2.16 0.66; Si 1.35 -1.45 2.08; O -2.81 -0.01 -1.14; Si 1.13 -2.75 -0.73; O -0.19 -1.73 2.55; O 1.73 -2.00 -2.03; O 1.71 1.89 -2.34; Si -2.48 1.28 -2.09; Si 0.31 1.68 -3.10; Si -1.67 -3.49 -0.13; Si -3.20 -1.52 -1.69; O -2.97 -2.60 -0.53"}}, "barrier_to_diffusion_eV": {"r²SCAN+rVV10": 0.25, "rev-vdW-DF2": 0.32, "PBE0-D3(BJ)": 0.27, "r²SCAN": 0.25}, "the_step_across_that_top_in_r²SCAN+rVV10": {"gas's_move_Å": 1.3, "film's_largest_move_Å": 0.1, "smallest_ring_found_that_the_gas_passes_through": "Si₉O₉", "top_above_the_minima_on_its_two_sides,_at_the_relaxations'_settings_eV": [0.13, 0.1]}}}, "notes_on_the_results": {"doubts": ["In cell 1, r²SCAN+rVV10 confirmed no saddle at 1 of the path's tops, and slid well aside and below the proposal there, so the value may be too low.", "The search in cell 1 stopped at its limit, so a lower path is more likely to have been missed there.", "The search in cell 2 stopped at its limit, so a lower path is more likely to have been missed there.", "The search in cell 3 stopped at its limit, so a lower path is more likely to have been missed there.", "In cell 4, r²SCAN+rVV10 confirmed no saddle at 1 of the path's tops, and slid well aside and below the proposal there, so the value may be too low.", "The search in cell 5 stopped at its limit, so a lower path is more likely to have been missed there."]}, "run_times": ["r²SCAN+rVV10 relaxation and vibrations of the free gas, in VASP (2 atoms): 341 s on 16 vCPUs (Intel Xeon).", "single points in r²SCAN+rVV10, then rev-vdW-DF2, then r²SCAN, then PBE0-D3(BJ), in VASP, 16 runs (2 to 110 atoms): 238 to 2,448 s each on 16 vCPUs (AMD EPYC, Intel Xeon).", "r²SCAN+rVV10 relaxation of the film alone, in VASP, 6 runs (108 atoms): 182 to 556 s each on 16 vCPUs (AMD EPYC, Intel Xeon).", "the search for sites and paths with the learned potential PET-MAD-S 1.6, 5 runs (110 atoms): 7,429 to 10,644 s each on 16 vCPUs (AMD EPYC).", "r²SCAN+rVV10 relaxation of the gas at a site, in VASP, 20 runs (110 atoms): 159 to 506 s each on 16 vCPUs (AMD EPYC, Intel Xeon).", "r²SCAN+rVV10 search for the saddle at a top, in VASP, 79 runs (110 atoms): 281 to 4,129 s each on 16 vCPUs (AMD EPYC, Intel Xeon).", "r²SCAN+rVV10 second search for a saddle, with the electrons converged to 1e-7 eV, in VASP, 4 runs (110 atoms): 731 to 1,314 s each on 16 vCPUs (AMD EPYC, Intel Xeon).", "r²SCAN+rVV10 relaxations from both sides of the highest top, in VASP, 5 runs (110 atoms): 828 to 2,240 s each on 16 vCPUs (AMD EPYC).", "single points in r²SCAN+rVV10, in VASP, 10 runs (108 atoms): 254 to 503 s each on 16 vCPUs (AMD EPYC).", "r²SCAN+rVV10 vibrations of the gas in the held film, in VASP, 10 runs (110 atoms): 518 to 944 s each on 16 vCPUs (AMD EPYC, Intel Xeon)."]}